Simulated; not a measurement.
{"formula": "Cs2SiS3", "space_group": "C2/m", "property": "relaxed structure and formation energy", "method": {"name": "r²SCAN+rVV10", "program": "dft", "known_error": "On compounds with a large volume per atom in our tests, it missed measured formation enthalpies by 0.06 eV per atom and volumes by 1.7% on average. Its competing phases and elements may have used any of our builds. Put on one zero, their energies agreed within 0.13 meV per atom in nine of ten, but about one magnetic run in fifty ended in another state."}, "notes": ["A learned potential took the relaxation's first steps, and DFT finished it. No distortion of lower symmetry was looked for, except any that an order of spins or orbitals brings, so the crystal may be unstable against one.", "The hull is built from a list of measured and predicted phases of these elements, in the same method. Most of those were relaxed by a learned potential and then loosely by DFT, which in a few left the potential's cell as it was.", "A label such as Cs1 counts that element's sites, in the structure's order.", "The formation energy is relative to bcc Cs, diamond Si and orthorhombic S₈.", "The gap in r²SCAN+rVV10 is typically 20 to 30% too narrow, by our tests."], "structure": {"cell": {"a": 13.57, "b": 7.123, "c": 9.83, "beta": 124.89}, "sites": [["Cs", "4i", 0.0782, 0, 0.3569], ["Cs", "4i", 0.2979, 0, 0.1865], ["Si", "4i", 0.3881, 0, 0.8252], ["S", "4g", 0, 0.2734, 0], ["S", "4i", 0.2186, 0, 0.7796], ["S", "4i", 0.392, 0, 0.6174]], "relaxed_in": "r²SCAN+rVV10", "before_relaxation": {"source": "a calculated one from the Materials Project", "space_group": "C2/m", "cell": {"a": 13.787, "b": 7.215, "c": 9.998, "beta": 125.39}, "sites": [["Cs", "4i", 0.0788, 0, 0.3578], ["Cs", "4i", 0.3007, 0, 0.1863], ["Si", "4i", 0.3883, 0, 0.827], ["S", "4g", 0, 0.2766, 0], ["S", "4i", 0.2206, 0, 0.7806], ["S", "4i", 0.3905, 0, 0.6214]]}}, "values": {"formation_energy_eV_per_atom": -1.355, "energy_above_hull_meV_per_atom": 0, "cohesive_energy_eV_per_atom": 3.96, "band_gap_eV": 3.39, "gap_is_direct": false, "least_direct_gap_eV": 3.41, "density_g_per_cm3": 3.32, "volume_Å3_per_atom": 32.47, "magnetic_order": "none", "dimensions_of_bonding": 3, "is_polar": false, "nearest_neighbours_Å": {"Si–S": 2.07, "Cs–S": 3.44}, "neighbours": {"Cs1": "7 S at 3.44 to 3.60 Å", "Cs2": "7 S at 3.49 to 3.87 Å [2 more S at 4.39 Å]", "Si": "4 S (1 at 2.07, 1 at 2.08 and 2 at 2.21 Å) [SiS₄ tetrahedron, angles 94 to 116°]", "S1": "2 Si at 2.21 Å (86° apart) and 4 Cs (2 at 3.60 and 2 at 3.87 Å)", "S2": "1 Si at 2.08 Å and 5 Cs (2 at 3.44, 1 at 3.50 and 2 at 3.60 Å)", "S3": "1 Si at 2.07 Å and 5 Cs (2 at 3.49, 2 at 3.58 and 1 at 3.66 Å)"}, "shortest_distances_of_other_pairs_Å": {"Si–Si": 3.02}, "lowest_mixture_of_other_formulas": [{"formula": "Cs4SiS4", "space_group": "P-43n", "share_of_atoms": 0.5, "formation_energy_eV_per_atom": -1.413, "structure_is_by_analogy": true}, {"formula": "Cs2Si2S5", "space_group": "C2/c", "share_of_atoms": 0.5, "formation_energy_eV_per_atom": -1.208, "structure_is_by_analogy": true}], "energy_above_that_mixture_meV_per_atom": -45}, "notes_on_the_results": {"notes": ["Through its 4 S, Si shares an edge with 1 Si. That count leaves out Cs.", "Learned potentials relaxed some other structures of this formula and put them higher, and DFT didn't calculate them. The nearest is in space group Cmc2_1, and is estimated to lie about 145 meV per atom higher.", "The relaxed crystal is itself among the listed phases, one from the Materials Project, and the Materials Project or the COD lists a sample in its space group.", "No moments survive from a start with parallel spins.", "The band gap is indirect, from Γ to the zone-boundary point k = (1, 0, −0.5). The least direct gap lies at the zone-boundary point k = (1, 0, −0.5). Here k is in the reciprocal axes of the conventional cell."]}, "run_times": {"relaxation_and_ground_state": ["r²SCAN+rVV10 single point, 2 runs (12 atoms): 18 s (108 k-points) and 20 s (30 k-points, spin-polarised) on 4 vCPUs (Intel Xeon 6975P-C).", "r²SCAN+rVV10 relaxation (12 atoms, 30 k-points, 6 steps): 19 s on 4 vCPUs (Intel Xeon 6975P-C).", "r²SCAN+rVV10 single point with band energies, 2 runs (12 atoms, 30 k-points): 20 s (bands at 73 k-points) and 20 s (bands at 47 k-points) on 4 vCPUs.", "Together these used 6.5 vCPU-minutes."]}}